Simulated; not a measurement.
{"formula": "Sr2Nb5O9", "space_group": "P4/mmm", "property": "surface energy and work function", "of": {"face": "(1 0 1)", "terminations": ["half a plane of O, with Nb2O2 at 0.63 Å, 2 O at 1.30 Å and SrNbO at 1.92 Å beneath it as cut", "half a plane of O, with SrNbO at 0.60 Å, NbO at 1.27 Å, SrNbO at 1.94 Å, 2 O at 2.56 Å and Nb2O2 at 3.23 Å beneath it as cut"]}, "method": {"name": "r²SCAN on a slab", "program": "dft", "known_error": "In our r²SCAN tests, work functions were 0.2 eV too low on average and up to 0.7 (37 faces of 16 crystals), and five elements' mean surface energies within 21% of measurement; compounds' are untested."}, "notes": ["The surface stress is rough: in our test on one face of a metal, it went from 0.8 to 1.9 N/m with the mesh and the thickness.", "The cut leaves half of one plane on each side, and a face that ends in a whole plane can have very different values.", "The slab's two sides differ, so its energy and stress are their means, and any pair of numbers is in the order of the terminations.", "The slab is bare and stoichiometric. A learned potential (PET-OMat) chose its cut and starting positions, from which r²SCAN relaxed it, with its middle held. A reconstruction may have been missed, and no other thickness was tried."], "values": {"mean_surface_energy_J_per_m2": 1.61, "work_function_eV": [3.08, 2.55], "mean_tensile_surface_stress_averaged_over_directions_N_per_m": 2.2, "outer_atoms_move_out_from_slab_middle_A": [{"O": -0.1}, {"O": -0.23}]}, "structure": {"cell": {"a": 4.15, "c": 12.037}, "sites": [["Sr", "2g", 0, 0, 0.1696], ["Nb", "1c", 0.5, 0.5, 0], ["Nb", "2e", 0, 0.5, 0.5], ["Nb", "2h", 0.5, 0.5, 0.3353], ["O", "1b", 0, 0, 0.5], ["O", "2f", 0, 0.5, 0], ["O", "2h", 0.5, 0.5, 0.1612], ["O", "4i", 0, 0.5, 0.3226]], "relaxed_in": "r²SCAN", "starting_structure": "a measured one from the Crystallography Open Database", "slab": {"atoms": 48, "thickness_A": 11.8, "surface_cell": {"a": 4.15, "b": 12.73, "gamma": 90.0}}}, "ground_state": {"method": "r²SCAN", "program": "dft", "energy_above_hull_meV_per_atom": 17, "magnetic_order": "none"}, "notes_on_the_results": {"notes": ["The cut breaks 15.1 Sr–O (2.77 to 2.94 Å), 11.4 Nb–O (2.08 to 2.14 Å) and 7.6 Nb–Nb (2.87 to 2.93 Å) bonds per nm², for the two new faces together.", "Another cut of this face gives 1.65 J/m², as the mean of its two sides."]}, "run_times": {"this_property": ["The learned potential PET-OMat, first guess at the structure, which DFT may not use (16 atoms): 11 s on 4 vCPUs (Intel Xeon).", "The learned potential PET-OMat, screening and relaxations of candidate slabs, 3 runs (at most 112 atoms): from 59 s (1 face) to 3.4 min (12 faces) on 16 vCPUs (Intel Xeon), summing to 6.3 min.", "r²SCAN relaxation in a fixed cell, 5 runs (cell with vacuum): from 77 s (16 atoms, 81 k-points, 7 steps) to 12 min (48 atoms, 27 k-points, 11 steps) on 16 vCPUs (AMD EPYC), summing to 41 min.", "r²SCAN single point (16 atoms, 196 k-points, cell with vacuum): 36 s on 4 vCPUs (AMD EPYC).", "r²SCAN single point, 8 runs: from 11 s (16 atoms, 1,120 k-points) to 2.2 min (32 atoms, 98 k-points, cell with vacuum) on 16 vCPUs, summing to 7.7 min.", "Together these used 15 vCPU-hours.", "These runs were for 5 cuts of its faces together."]}}